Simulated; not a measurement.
{"formula": "ScZrAs2", "space_group": "I4_1/amd", "property": "relaxed structure and formation energy", "method": {"name": "r²SCAN", "program": "dft", "known_error": "On compounds other than oxides and halides in our tests, it missed measured formation enthalpies by 0.06 eV per atom and volumes by 1.6% on average. Its competing phases and elements may have used any of our builds. Put on one zero, their energies agreed within 0.13 meV per atom in nine of ten, but about one magnetic run in fifty ended in another state."}, "notes": ["A learned potential took the relaxation's first steps, and DFT finished it. No distortion of lower symmetry was looked for, except any that an order of spins or orbitals brings, so the crystal may be unstable against one.", "The hull is built from a list of measured and predicted phases of these elements, in the same method. Most of those were relaxed by a learned potential and then loosely by DFT, which in a few left the potential's cell as it was.", "In our tests the cohesive energies of 22 transition metals missed by 0.4 eV per atom on average, and a compound carries its elements' errors in proportion.", "The states at the Fermi level are averaged over about 0.1 eV.", "The formation energy is relative to hcp Sc (ferromagnetic in r²SCAN, unlike the real metal; the moments lower that metal by about 40 meV per Sc atom), ω-Zr (lower in r²SCAN than its usual form) and black As (not its usual form).", "Our list of phases has no other structure of this formula, so none was compared."], "values": {"formation_energy_eV_per_atom": -1.456, "energy_above_hull_meV_per_atom": 12, "cohesive_energy_eV_per_atom": 5.32, "band_gap_eV": 0.0, "states_at_fermi_level_per_eV_per_atom": 0.4, "unenhanced_sommerfeld_coefficient_mJ_per_K2_per_mol_of_atoms": 0.94, "density_g_per_cm3": 5.84, "volume_Å3_per_atom": 20.32, "magnetic_order": "none", "dimensions_of_bonding": 3, "is_polar": false, "nearest_neighbours_Å": {"Sc–As": 2.72, "Zr–As": 2.73}, "neighbours": {"Sc": "6 As (2 at 2.72 and 4 at 2.73 Å) [ScAs₆ octahedron]", "Zr": "6 As (4 at 2.73 and 2 at 2.75 Å) [ZrAs₆ octahedron]", "As": "3 Sc (1 at 2.72 and 2 at 2.73 Å) and 3 Zr (2 at 2.73 and 1 at 2.75 Å)"}, "shortest_distances_of_other_pairs_Å": {"Sc–Zr": 3.85, "Sc–Sc": 3.86, "Zr–Zr": 3.86}, "lowest_mixture_of_other_formulas": [{"formula": "Sc5ZrAs6", "space_group": "C2/m", "share_of_atoms": 0.6, "formation_energy_eV_per_atom": -1.56, "structure_is_from": "Alexandria"}, {"formula": "ZrAs", "space_group": "P6_3/mmc", "share_of_atoms": 0.4, "formation_energy_eV_per_atom": -1.332, "structure_is_from": "the Materials Project"}], "energy_above_that_mixture_meV_per_atom": 12}, "structure": {"origin_choice": 2, "cell": {"a": 5.451, "c": 10.944}, "sites": [["Sc", "4a", 0, 0.75, 0.125], ["Zr", "4b", 0, 0.25, 0.375], ["As", "8e", 0, 0.25, 0.1235]], "relaxed_in": "r²SCAN", "before_relaxation": {"source": "a calculated one, made by putting other elements into a structure from the Materials Project or the Crystallography Open Database and relaxing it with the learned potential PET-OMat", "space_group": "I4_1/amd", "origin_choice": 2, "cell": {"a": 5.471, "c": 10.953}, "sites": [["Sc", "4a", 0, 0.75, 0.125], ["Zr", "4b", 0, 0.25, 0.375], ["As", "8e", 0, 0.25, 0.1233]]}}, "notes_on_the_results": {"notes": ["Through its 6 As, Sc shares edges with 4 Sc and 8 Zr, and corners with 4 Sc (Sc–As–Sc 179°) and 2 Zr. Through its 6 As, Zr shares edges with 8 Sc and 4 Zr, and corners with 2 Sc and 4 Zr (Zr–As–Zr 179°).", "No lower state came from starting with parallel or opposed spins."]}, "run_times": {"relaxation_and_ground_state": ["The learned potential PET-MAD, first guess at the structure, which DFT may not use (8 atoms): 19 s on 4 vCPUs (AMD EPYC).", "r²SCAN single point, 12 runs: from 5 s (8 atoms, 75 k-points, spin-polarised) to 93 s (16 atoms, 128 k-points, spin-polarised, light settings) on 4 vCPUs, summing to 4.9 min.", "r²SCAN relaxation, 2 runs (8 atoms): 12 s (245 k-points, 4 steps) and 24 s (600 k-points, 3 steps) on 4 vCPUs (Intel Xeon 6975P-C).", "r²SCAN single point with band energies (8 atoms, 245 k-points, bands at 153 k-points): 25 s on 4 vCPUs (Intel Xeon 6975P-C).", "Together these used 25 vCPU-minutes."]}}